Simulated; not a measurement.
{"formula": "Ca8RuAg2", "space_group": "Cm", "property": "orbital make-up of the electronic states", "method": {"name": "r²SCAN, with Löwdin's projections of the states", "program": "our DFT code", "known_error": "In our tests on 61 crystals, our DFT code and VASP agreed within 0.05 eV on a centre and 1 point on a share nine times in ten, but another choice of orbitals often changes a share by 10 to 60% of itself, and typically moves a centre by 0.1 eV, or by 0.3 for an early metal's d and 0.7 for a metal's p."}, "notes": ["Our DFT code projects the states on free atoms' orbitals, made orthogonal by Löwdin's method, and our own script averages over energy, so counts and shares are approximate.", "A shell's centre is the mean energy of the middle 80% of its filled states, over all its element's atoms, and its marks are the means around their 10% and 90% points. Its count includes its share of the bonds, so a formally empty shell has one too.", "Energies are from the Fermi level, and states are counted down to −12 eV. A shell may have gaps between its marks, so its centre is a mean and needn't be a level. Weight in a distant band can pull a mark far out, and the centre too.", "Densities of states are of both spins, and are converged to about 5%, except beside narrow peaks and in dips. Those at the Fermi level are averaged over about 0.1 eV, so beside a steep edge they take in its tail.", "The empty d shell of Ca is projected on for the shares, and not for the counts.", "The d shell of Ca is wide enough to take in part of the neighbours' states, so its weight at the Fermi level can be too high."], "caution": "Some of these results are doubtful; see the notes after them.", "structure": {"cell": {"a": 8.705, "b": 13.737, "c": 6.642, "beta": 115.59}, "sites": [["Ca", "2a", 0, 0, 0], ["Ca", "2a", 0.3334, 0, 0.6319], ["Ca", "4b", 0.1495, 0.3149, 0.7896], ["Ca", "4b", 0.3846, 0.3763, 0.3997], ["Ca", "4b", 0.4494, 0.1286, 0.1584], ["Ru", "2a", 0.6637, 0, 0.03], ["Ag", "4b", 0.1997, 0.1884, 0.355]], "relaxed_in": "r²SCAN", "starting_structure": "a calculated one from the Alexandria database"}, "values": {"filled_shells": {"Ru 4d": {"electrons_per_atom": 8.5, "centre_eV": -1.24, "lower_mark_eV": -1.5, "upper_mark_eV": -0.8}, "Ag 4d": {"electrons_per_atom": 9.9, "centre_eV": -5.04, "lower_mark_eV": -5.2, "upper_mark_eV": -4.9}}, "states_at_the_fermi_level_per_eV_per_atom": 0.64, "mean_states_per_eV_per_atom_in_ranges_from_the_fermi_level": {"−1.5 to 0 eV": 0.99, "−0.3 to 0 eV": 0.63, "0 to 0.3 eV": 0.63, "0 to 1.5 eV": 0.93}, "shares_at_the_fermi_level_percent": {"Ca 3d": 53, "Ru 4d": 6, "Ag 4d": 1, "the rest": 40}, "states_at_the_fermi_level_per_eV_per_atom_of_its_element": {"Ca 3d": 0.47, "Ru 4d": 0.45, "Ag 4d": 0.022}}, "ground_state": {"method": "r²SCAN", "program": "our DFT code", "energy_above_hull_meV_per_atom": 92, "magnetic_order": "none"}, "notes_on_the_results": {"notes": ["Within 1.5 eV of the Fermi level the density of states, per eV and atom and averaged over about 0.1 eV, is highest (2.04) at −1.30 eV. It stays above half of that from −1.53 to −0.98 eV, which reaches beyond those 1.5 eV. Within 1.5 eV of the Fermi level it is lowest (0.51) at −0.75 eV.", "The rest of the states lies in shells that aren't named, such as most elements' outer s, or in no orbital, as between the atoms. At the Fermi level it is so large that the named shells are a poor description. Most metals' empty p shells aren't projected on, so their neighbours' counts and shares take in part of that weight."]}, "run_times": {"this_property": ["Our DFT code, r²SCAN single point with density of states, 2 runs (11 atoms, 150 k-points, 1,100-point k-mesh for the density of states): 94 s to 1.7 min each on 16 vCPUs (AMD EPYC).", "Of these, the runs added for the analysis of the shells (methods run: r²SCAN) used 27 vCPU-minutes.", "Of these, the runs added for the analysis of the Fermi level (methods run: r²SCAN) used 25 vCPU-minutes.", "A calculation may also rest on runs that weren't added for it."]}}